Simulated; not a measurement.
{"formula": "Ba4La2Ti3Nb2O18", "space_group": "R-3m", "property": "effective masses", "method": {"name": "r²SCAN without spin–orbit coupling or phonons, as the bare bands' conductivity masses, averaged over each edge's carriers at 300 K", "program": "The DFT code and BoltzTraP2 26.3.1", "known_error": "We have no test on bands as narrow as its holes', whose masses depend strongly on the functional, and whose real carriers often hop as small polarons, while in our tests the electrons' masses of 12 semiconductors were 8% off HSE06's."}, "notes": ["A carrier's mass is the harmonic mean over directions.", "The distance to the next band is the least at one k-point, among the states within 0.1 eV of the edge.", "Values are capped at 50 mₑ. A heavier mass is only rough, and the interpolation's noise can make it far too light.", "The remaining notes are on the crystal's structure and ground state.", "The gap in r²SCAN is typically 20 to 30% too narrow, by our tests."], "structure": {"cell": {"a": 5.668, "c": 41.591}, "sites": [["Ba", "6c", 0, 0, 0.1879], ["Ba", "6c", 0, 0, 0.3603], ["La", "6c", 0, 0, 0.0852], ["Ti", "3a", 0, 0, 0], ["Ti", "6c", 0, 0, 0.2778], ["Nb", "6c", 0, 0, 0.4468], ["O", "18h", 0.1627, 0.8373, 0.1333], ["O", "18h", 0.163, 0.837, 0.9717], ["O", "18h", 0.1645, 0.8355, 0.2523]], "relaxed_in": "r²SCAN", "starting_structure": "a calculated one from the Materials Project"}, "values": {"electron_mass_mₑ": 2.0, "electron_masses_by_direction_mₑ": {"in the ab plane": 1.3, "along c": "over 50"}, "electron_density_of_states_mass_mₑ": 2.5, "effective_density_of_conduction_states_at_300_K_per_cm3": 1e+20, "conduction_bottom_at": "Γ", "distance_to_the_next_conduction_band_eV": 0.01, "hole_mass_mₑ": 4.1, "hole_masses_by_direction_mₑ": {"in the ab plane": 2.8, "along c": "over 50"}, "hole_density_of_states_mass_mₑ": 5.7, "effective_density_of_valence_states_at_300_K_per_cm3": 3.4e+20, "valence_top_at": "Γ", "distance_to_the_next_valence_band_eV": 0.0}, "ground_state": {"method": "r²SCAN", "program": "dft", "energy_above_hull_meV_per_atom": 22, "magnetic_order": "none"}, "notes_on_the_results": {"notes": ["Electrons, whose edge lies at Γ: 1.32 mₑ in the ab plane and 81 along c, with a harmonic mean of 1.96. Their density-of-states mass, with all bands and valleys, is 2.55 mₑ. At the edge's own wavevector, the next band lies 0.08 eV higher. Among the states within 0.1 eV of the edge, that vertical distance falls to about 0.01 eV.", "Holes, whose edge lies at Γ: 2.79 mₑ in the ab plane and 51 along c, with a harmonic mean of 4.07. Their density-of-states mass, with all bands and valleys, is 5.65 mₑ. At the edge's own wavevector, the next band lies 0.07 eV lower. Among the states within 0.1 eV of the edge, that vertical distance falls to zero."]}, "run_times": {"this_property": ["r²SCAN single point with band energies, 6 runs (29 atoms, 32 k-points): from 9 s (bands at 21 k-points) to 75 s (bands at 320 k-points) on 16 vCPUs (AMD EPYC), summing to 3.4 min.", "BoltzTraP2, band interpolation and Boltzmann transport (29 atoms, 12 bands, 476 irreducible k-points): 14 s on 4 vCPUs (AMD EPYC).", "Together these used 55 vCPU-minutes."]}}